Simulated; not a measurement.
{"formula": "Eu2CuO4", "space_group": "I4/mmm", "property": "Bader charges", "method": {"name": "r²SCAN+U (U = 3 eV on Cu), with Bader's analysis of the density", "program": "our DFT code", "known_error": "In our tests on over 100 crystals, our DFT code's and VASP's mean charges of an element differed by 0.01 e in the median, and by about 0.3 e at most, in perchlorates, where our DFT code's match a calculation with all the electrons."}, "notes": ["Sites are numbered by element in the order of the structure's list, and are given only where an element's atoms differ by 0.05 e or more.", "A Bader charge is not an oxidation state: in a salt it's usually smaller, and in an alloy it also counts how the atoms share the space.", "Our own script averages the atoms' charges, and gives any maximum of the density on a bond between two like atoms of a non-metal or metalloid to those atoms.", "The remaining notes are on the crystal's structure and ground state.", "r²SCAN puts Eu's filled 4f levels too high, which narrows the gap of a compound of divalent Eu or closes it, and its volume can be 5% too small. It also binds trivalent Eu too weakly, by about 0.6 eV for each Eu atom beyond its usual error, in our test against measurement.", "Beside the open 4f shell of trivalent Ce, Eu or Yb, the gap in r²SCAN+U usually opens at the 4f levels, and was 4 to 8 times too narrow in our tests on five oxides.", "r²SCAN+U can choose the wrong magnetic order, or give one to a crystal that really has none."], "caution": "The crystal's structure or ground state is in some doubt; see the notes after the results.", "values": {"mean_charges_e": {"Eu": 2.05, "Cu": 1.06, "O": -1.29}, "charges_of_unlike_sites_e": {"O1": -1.26, "O2": -1.32}, "mean_basin_volumes_Å3": {"Eu": 14.6, "Cu": 11.5, "O": 12.4}}, "structure": {"cell": {"a": 3.893, "c": 11.911}, "sites": [["Eu", "4e", 0, 0, 0.3516], ["Cu", "2a", 0, 0, 0], ["O", "4c", 0, 0.5, 0], ["O", "4d", 0, 0.5, 0.25]], "relaxed_in": "r²SCAN+U (U = 3 eV on Cu)", "starting_structure": "a calculated one from the Materials Project"}, "ground_state": {"method": "r²SCAN+U", "program": "our DFT code", "energy_above_hull_meV_per_atom": 0, "magnetic_order": "antiferromagnetic"}, "notes_on_the_results": {"notes": ["The remaining notes are on the crystal's structure and ground state.", "Its Eu has a moment of about 6 μB, which marks it as trivalent, or nearly so. The real trivalent ion has no moment in its ground state, since its orbital moment, which is left out here, cancels its spin. r²SCAN+U also puts its one empty majority-spin 4f level at or just above the Fermi level, which closes any real gap or makes it far too narrow."]}, "run_times": {"this_property": ["Our DFT code, r²SCAN+U single point with Bader charges (14 atoms, 200 k-points, spin-polarised): 30 s on 16 vCPUs (AMD EPYC)."]}}